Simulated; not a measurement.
{"formula": "YZrCo2Al", "space_group": "Imm2", "property": "relaxed structure and formation energy", "method": {"name": "r²SCAN", "program": "dft", "known_error": "On magnetic metals in our tests, it missed measured formation enthalpies by 0.08 eV per atom and volumes by 2% on average. Its competing phases and elements may have used any of our builds. Put on one zero, their energies agreed within 0.13 meV per atom in nine of ten, but about one magnetic run in fifty ended in another state."}, "notes": ["A learned potential took the relaxation's first steps, and DFT finished it. No distortion of lower symmetry was looked for, except any that an order of spins or orbitals brings, so the crystal may be unstable against one.", "The hull is built from a list of measured and predicted phases of these elements, in the same method. Most of those were relaxed by a learned potential and then loosely by DFT, which in a few left the potential's cell as it was.", "In our tests the cohesive energies of 22 transition metals missed by 0.4 eV per atom on average, and a compound carries its elements' errors in proportion.", "The states at the Fermi level are averaged over about 0.1 eV.", "Our list of phases has no other structure of this formula, so none was compared.", "r²SCAN puts the magnetic metals Cr, Fe and Co too low in energy beside many of their compounds, so one that has been made can seem unstable, most of all where that element is among its competing phases. In our tests, the formation energies of CoSb, Co₂P, Zr₂Co, HfCo₂, FeGe, FeSi and Cr₃Si lay about 0.1 to 0.2 eV per atom above measured ones, but those of Pt's alloys with Cr or Fe (CrPt₃, FePt, FePt₃ and Fe₃Pt) lay about as far below.", "r²SCAN can give a metal moments that are too large, or that the real one lacks, and can choose the wrong order."], "values": {"formation_energy_eV_per_atom": -0.289, "energy_above_hull_meV_per_atom": 121, "cohesive_energy_eV_per_atom": 4.86, "band_gap_eV": 0.0, "states_at_fermi_level_per_eV_per_atom": 0.58, "unenhanced_sommerfeld_coefficient_mJ_per_K2_per_mol_of_atoms": 1.36, "density_g_per_cm3": 6.21, "volume_Å3_per_atom": 17.37, "magnetic_order": "ferromagnetic", "kind_of_order_is_decided_in_this_method": true, "net_moment_μB_per_formula_unit": 1.07, "dimensions_of_bonding": 3, "is_polar": true, "nearest_neighbours_Å": {"Co–Co": 2.26, "Co–Al": 2.56, "Y–Co": 2.76, "Zr–Co": 2.79}, "neighbours": {"Y": "6 Co (2 at 2.76 and 4 at 2.89 Å), 4 Al (2 at 3.10 and 2 at 3.13 Å) and 5 Zr (1 at 3.32 and 4 at 3.41 Å)", "Zr": "6 Co (2 at 2.79 and 4 at 2.87 Å), 4 Al (2 at 3.09 and 2 at 3.13 Å) and 5 Y (1 at 3.32 and 4 at 3.41 Å)", "Co": "1 Co at 2.26 Å, 2 Al at 2.56 Å, 3 Y (1 at 2.76 and 2 at 2.89 Å) and 3 Zr (1 at 2.79 and 2 at 2.87 Å)", "Al": "4 Co at 2.56 Å, 4 Zr (2 at 3.09 and 2 at 3.13 Å) and 4 Y (2 at 3.10 and 2 at 3.13 Å)"}, "lowest_mixture_of_other_formulas": [{"formula": "Co2ZrAl", "space_group": "Fm-3m", "share_of_atoms": 0.8, "formation_energy_eV_per_atom": -0.513, "structure_is_from": "the Materials Project"}, {"formula": "Y", "share_of_atoms": 0.2}], "energy_above_that_mixture_meV_per_atom": 121}, "structure": {"cell": {"a": 4.134, "b": 5.269, "c": 7.976}, "sites": [["Y", "2a", 0, 0, 0], ["Zr", "2a", 0, 0, 0.4162], ["Co", "4d", 0, 0.2859, 0.71], ["Al", "2b", 0, 0.5, 0.2048]], "relaxed_in": "r²SCAN", "before_relaxation": {"source": "a calculated one from the Open Quantum Materials Database", "space_group": "Imm2", "cell": {"a": 4.059, "b": 5.341, "c": 7.889}, "sites": [["Y", "2a", 0, 0, 0], ["Zr", "2a", 0, 0, 0.4114], ["Co", "4d", 0, 0.2752, 0.7069], ["Al", "2b", 0, 0.5, 0.2022]]}}, "notes_on_the_results": {"notes": ["The formation energy is relative to hcp Y (ferromagnetic in r²SCAN, unlike the real metal; the moments lower that metal by about 40 meV per Y atom), ω-Zr (lower in r²SCAN than its usual form), ferromagnetic fcc Co (lower in r²SCAN than its usual form) and fcc Al."]}, "run_times": {"relaxation_and_ground_state": ["The learned potential PET-OMat, first guess at the structure, which DFT may not use (5 atoms): 7 s on 4 vCPUs (Intel Xeon).", "r²SCAN single point, 9 runs: from 11 s (5 atoms, 432 k-points, light settings) to 55 s (5 atoms, 768 k-points, spin-polarised, light settings) on 4 vCPUs, summing to 4.3 min.", "r²SCAN single point, 6 runs (spin-polarised): from 11 s (10 atoms, 288 k-points, light settings) to 26 s (20 atoms, 192 k-points, light settings) on 16 vCPUs, summing to 1.7 min.", "r²SCAN relaxation, 2 runs (spin-polarised): 19 s (5 atoms, 576 k-points, 7 steps) and 29 s (10 atoms, 240 k-points, 6 steps) on 16 vCPUs (AMD EPYC).", "r²SCAN single point, 2 runs (spin-polarised, light settings): 85 s (10 atoms, 216 k-points) and 5.0 min (5 atoms, 432 k-points) on 4 vCPUs (AMD EPYC).", "r²SCAN single point (10 atoms, 288 k-points, spin-polarised, light settings): 36 s on 16 vCPUs (Intel Xeon).", "r²SCAN single point with band energies (5 atoms, 1,152 k-points, bands at 476 k-points, spin-polarised): 29 s on 16 vCPUs (AMD EPYC).", "Together these used 1.7 vCPU-hours."]}}